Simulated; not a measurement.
{"formula": "Co2Ni2Pt5", "space_group": "C2/m", "property": "magnetic ground state among collinear orders", "method": {"name": "r²SCAN", "program": "dft", "known_error": "On metals of V to Ni other than oxides and halides in our tests, it told rightly whether a magnet has a net moment or is an antiferromagnet in 82 of 96, made strong magnets' net moments 14% too large on average, and gave moments to 13 of 22 that have no magnetic order. Its competing phases and elements may have used any of our builds. Put on one zero, their energies agreed within 0.13 meV per atom in nine of ten, but about one magnetic run in fifty ended in another state."}, "notes": ["The moments are spins alone, and a site's is that within a sphere whose radius is about 0.4 of its atom's shortest bond.", "A label such as Pt1 counts that element's sites, in the structure's order.", "The values with spin–orbit coupling rest on a further run, with no atom moved and the spins started along c. All the others leave it out.", "Moments that are too large can reverse the polarisation's sign, as they do in iron.", "r²SCAN puts the magnetic metals Cr, Fe and Co too low in energy beside many of their compounds, so one that has been made can seem unstable, most of all where that element is among its competing phases.", "In our tests r²SCAN made most magnetic metals' net moments too large, a few by over half. A weak moment can be several times too large, and even a large one may not be real."], "caution": "Some of these results are doubtful; see the notes after them.", "structure": {"cell": {"a": 8.537, "b": 3.727, "c": 8.098, "beta": 108.93}, "sites": [["Co", "4i", 0.3298, 0, 0.1073], ["Ni", "4i", 0.3324, 0, 0.4438], ["Pt", "2a", 0, 0, 0], ["Pt", "4i", 0.0036, 0, 0.3391], ["Pt", "4i", 0.3245, 0, 0.7766]], "relaxed_in": "r²SCAN", "starting_structure": "a calculated one from the Alexandria database"}, "values": {"magnetic_order": "ferromagnetic", "kind_of_order_is_decided_in_this_method": true, "net_moment_μB_per_formula_unit": 7.88, "magnetisation_T": 0.75, "site_moments_μB": {"Co": 2.22, "Ni": 0.95, "Pt1": 0.38, "Pt2": 0.4, "Pt3": 0.41}, "spin_polarisation_at_fermi_level_percent": -63, "with_spin_orbit": {"sizes_of_spin_moments_μB": {"Co": 2.2, "Ni": 0.92, "Pt": 0.38}, "net_spin_moment_μB_per_formula_unit": 7.71}, "without_it_on_the_same_k_points": {"sizes_of_spin_moments_μB": {"Co": 2.22, "Ni": 0.95, "Pt": 0.41}, "net_spin_moment_μB_per_formula_unit": 7.94}, "list_of_orders": [{"order": "parallel spins", "energy_meV_per_magnetic_atom": 0}, {"order": "spins opposed in none of the Co–Co pairs at 2.61 Å, all of the Ni–Ni pairs at 2.66 Å, all at 2.71 Å and none of the Co–Ni pairs at 2.72 Å", "energy_meV_per_magnetic_atom": 55}, {"order": "spins opposed in none of the Co–Co pairs at 2.61 Å, none of the Ni–Ni pairs at 2.66 Å, all at 2.71 Å and none of the Co–Ni pairs at 2.72 Å", "energy_meV_per_magnetic_atom": 74}, {"order": "spins opposed in all of the Co–Co pairs at 2.61 Å, none of the Ni–Ni pairs at 2.66 Å, none at 2.71 Å and none of the Co–Ni pairs at 2.72 Å", "energy_meV_per_magnetic_atom": 84}]}, "ground_state": {"method": "r²SCAN", "program": "dft", "energy_above_hull_meV_per_atom": 39}, "notes_on_the_results": {"notes": ["By their coarse meshes of k-points, the list's energies can be several meV off.", "The polarisation is averaged over about 0.1 eV, and is negative since it favours the minority spin.", "This is the lowest state found from 27 collinear starts. The list's distances and energies, per Co or Ni atom, are from rougher runs with fewer k-points, on the structure relaxed from parallel spins. With the two compared states relaxed and with the full k-points, the best other state lies 49 meV per Co or Ni atom higher. The list leaves out further states, from +81 up."]}}